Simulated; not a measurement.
{"title": "A matched pair for the selective deposition of Co: Co(CO)₃(NO), with no inhibitor, on TiN(100) and on Si₃N₄", "precursor": "Co(CO)₃(NO) [tricarbonyl(nitrosyl)cobalt]", "co-reactant": "H₂ [hydrogen]", "series": ["Selective deposition: each precursor, with no inhibitor, on two surfaces. The first is bare TiN(100), and the second is amorphous Si₃N₄ with 4.3 NH₂ and 4.3 NH per nm²"], "method": "Plane-wave PAW DFT, on periodic slabs. Learned potentials quenched any glass and proposed the poses and paths, and r²SCAN+rVV10 refined the lowest, so it gives the structures, bond lengths and charges. The other functionals' energies are single points on those structures, with hybrids only where the slab has a gap. A lower pose or path may exist, and only a few sorts of first reaction were searched.", "known_errors": "Such calculations failed our test of whether they predict a measured selectivity. A kinetic rule, which we fixed beforehand, turned their energies into a call of growth on one surface, on the other, or with no selectivity. It was right for 22 of 50 published cases (44%), where always saying “no selectivity” is right for 25. Of the 25 selective cases it got 6 and had 3 backwards, and it called 9 of the other 25 selective. Where all the functionals agreed it was right for 19 of 38. On 24 further cases it got 11, as does that same guess. This tests the slabs, the energies and that rule together, and says nothing of any one energy's accuracy. The simpler comparisons of rates that are given here weren't tested themselves, and neither they nor the methods' agreement should be read as a forecast of whether or where a film grows. Each surface is one small, ideal patch, which is taken to stay as it is. A rate is that of the most reactive site that was found, however scarce, so a face with few such sites can seem as reactive as one with many. Steps, grain boundaries, dirt, later reactions, the precursor's decomposition in the gas and the growth of nuclei are left out, so a ratio of first steps' rates isn't a film's selectivity. This method's transition states missed our check against measurements: r²SCAN+rVV10 put 18 of 19, mostly of small molecules on silicon and metals, lower against the gas than experiments do, and was off by 0.38 eV on average (76% of their mean size, or 3.7 decades in a rate at 250 °C), and rev-vdW-DF2 by 0.30 eV (59%). A second check judged r²SCAN+rVV10's mean errors by pass marks that we fixed beforehand. Its measurements are mostly of small molecules, and its desorptions mostly of weakly bound ones, near 200 K. The 55 free-energy barriers to desorption from metals were 22% off, mostly too high, which passes, but is no better than guessing one value for all (rev-vdW-DF2 was 30% off, mostly too low, and misses). Without Au and Ag r²SCAN+rVV10's error is 32%, which would miss. The 31 on bare oxides and graphite were 18% off, which passes (rev-vdW-DF2 was 29% off, and misses). The 20 prefactors of desorption were 1.5 decades off, mostly too high, which only just passes, but is no better than guessing one value for all. The 16 free-energy barriers to a first reaction on metals were 26% off, mostly too low, which misses (rev-vdW-DF2 was 26% off, mostly too low, and misses). The 14 free-energy barriers to a layer's decomposition on metals were 51% off, mostly too high, which misses, and is no better than guessing one value for all (rev-vdW-DF2 was 50% off, and misses). The worst was four times too high, in a perfect layer that left its fragments no free site, and 3 more layers gave no value. The 10 chances that a precursor reacts at a collision were 4.2 decades off, too high in 8, which misses, and is no better than guessing one value for all (rev-vdW-DF2 was 4.0 decades off, too high in 8, and misses). About half of those references are our estimates from the dose that saturates a face, whereas the calculation is for its best site. The 12 chances that H₂ or CH₄ reacts at a collision with a metal were 1.6 decades off, too high in 12, which passes (rev-vdW-DF2 was 1.0 decades off, too high in 10, and passes). The 43 full layers' densities were 27% off, which misses. On metals the outcome was right for 42 of 43 molecules that react on heating, and 18 of 27 that leave whole, which misses. Another 5 of its slowest cases hadn't ended. No rate was checked for a precursor of Mo, Ru or Hf, on a native oxide, or for any precursor on a layer. The Si₃N₄ slab isn't in its lowest form. The values here count from the slab as it was prepared, unless they say otherwise.", "definitions": "Energies are electronic ones, in eV, with no zero-point term. A binding energy, a top and a reaction energy count from the surface and the molecule apart, and are negative where they lie lower. A reaction's top is its highest saddle, or what stands in for one, and its products may lie higher still. Its barrier is that top above the whole molecule's bound state, as it's given. No barrier was searched between that state and the gas or a path's start, so the desorption barrier is taken as the binding's size. A reaction's values are those of the site where its path was followed, and its product may lie lower at another. A table of the fastest reaction's rates takes each method's own fastest at each temperature. A star marks what is bound to the surface, and ·H a molecule or ligand that has taken up a hydrogen.", "rates": {"about": "Rates are by transition-state theory, from each named method's energies on r²SCAN+rVV10's structures, with a value for each temperature. The spread is the range of the methods' logarithms. rev-vdW-DF2 and optB88-vdW are close kin, so their agreement shows little. Gases are ideal, with their translation, rigid rotation, symmetry number and spin. Calculated vibrations are r²SCAN+rVV10's harmonic ones, of the whole molecule and of the surface's light atoms that it engages. A small imaginary one counts as real, and any under 50 cm⁻¹ is raised to that. Estimated vibrations come from a rule of ours, which turns a gas's rigid motions into soft vibrations and is fitted to calculated ones, so their prefactors are only typical ones. On 919 calculated states, most of them outside that fit, it misses the free energy's thermal part by 12% on average (about 13-fold in a rate at 280 °C), and by far more with bulky ligands, so it's shifted to match a like calculated state where there is one. Every site is taken to cover 0.2 nm², to match the calculated one, to ignore its neighbours and to trap each molecule that strikes it while it's empty. Desorption follows from that by detailed balance. “At once” marks a constant over kT/h, about 10¹³ s⁻¹, where this theory fails and no spread is given. A reaction's rate is how fast an unreacted site is converted for good, if that were its only reaction. A product can fall back until its by-product leaves, or until a further step uses it up, which is assumed to take a second. Only the time that a site spends unreacted is counted, so a rate can exceed that step's. An H atom that splits off an arriving molecule on a metal is assumed not to return. The rate includes the wait for a molecule, so it can't exceed the collisions, and methods that all reach that limit may still differ on the barrier. Tunnelling, other conformers and a weakly bound molecule's free gliding are left out, so the spread isn't the whole error. These are single steps on an ideal face, and not rates of growth.", "celsius": [150, 250, 350], "pressures_Pa": {"precursor": 10, "co-reactant": 100}}, "surfaces": {"TiN(100)": {"is": "bare TiN(100)", "work_function_eV": {"r²SCAN+rVV10": 2.79}}, "Si₃N₄": {"is": "amorphous Si₃N₄ with 4.3 NH₂ and 4.3 NH per nm²", "note": "This is one patch of 1.2 nm² of one glass, whose sites differ from each other and from other patches'. Its top has tetrahedra that share an edge, which may be unusually reactive.", "its_form_here": "These are the values of another form of the surface, 0.02 eV below the prepared one in r²SCAN+rVV10, to which it relaxed once a molecule was taken off.", "slab's_band_edges_from_the_vacuum_eV": {"r²SCAN+rVV10": {"highest_filled": -4.76, "lowest_empty": -0.85}, "HSE06-D3(BJ)": {"highest_filled": -5.39, "lowest_empty": -0.78}}}}, "precursor_on_the_clean_surfaces": {"TiN(100)": {"cell": "1.16 nm², 104 atoms before the gas, 3×3 k-points and 540 eV", "doubts": ["Some of these results are doubtful; see the notes after them."], "whole_molecule": {"held_by": "1 bond between its N and the face's Ti, 3 bonds between its O and the face's Ti and 1 bond between its Co and the face's Ti", "shortest_distances_Å": {"its N to the face's Ti": 1.87, "its O to the face's Ti": 1.91, "its Co to the face's Ti": 2.92}, "its_most_stretched_bond": "Co–N, by 23%", "bader_charge_of_the_bound_molecule_e": -1.91, "binding_energy_eV": {"r²SCAN+rVV10": -2.66, "rev-vdW-DF2": -1.92, "optB88-vdW": -2.23, "spread": "0.74 eV (28%)"}, "vibrations": "calculated", "desorption": {"log10_prefactor_per_second_at_250_C": 20.1, "log10_rate_constant_per_second": {"r²SCAN+rVV10": [-11.2, -5.2, -1.1], "rev-vdW-DF2": [-2.4, 1.9, 4.8], "optB88-vdW": [-6.1, -1.0, 2.3], "spread": [8.8, 7.1, 5.9]}}}, "fastest_reaction_by_r²SCAN+rVV10_at_250_C": {"equation": "Co(CO)₃(NO) → O* + C₃CoNO₃*", "doubts": ["Some of these results are doubtful; see the notes after them."], "sort": "scission of its N–O bond", "lengths_at_its_top_Å": {"N–O, parting": 1.9}, "bader_charge_of_the_gas's_atoms_at_its_end_e": -2.54, "barrier_eV": {"r²SCAN+rVV10": 0.71, "rev-vdW-DF2": 0.68, "optB88-vdW": 0.58, "spread": "0.13 eV (18%)"}, "top_eV": {"r²SCAN+rVV10": -1.95, "rev-vdW-DF2": -1.24, "optB88-vdW": -1.65, "spread": "0.71 eV (36%)"}, "reaction_energy_eV": {"r²SCAN+rVV10": -3.5, "rev-vdW-DF2": -2.59, "optB88-vdW": -3.04, "spread": "0.91 eV (26%)"}, "vibrations": "calculated", "log10_prefactor_per_second_at_250_C": 14.0, "notes_on_the_results": {"doubts": ["Its reaction energy is that of a lower form of the product, to which no way was calculated."]}}, "log10_rate_of_the_fastest_reaction_per_site_per_second": {"r²SCAN+rVV10": [4.3, 4.2, 4.2], "rev-vdW-DF2": [4.3, 4.2, 4.2], "optB88-vdW": [4.3, 4.2, 4.2], "spread": [0.0, 0.0, 0.0]}, "other_reactions": [{"equation": "Co(CO)₃(NO) → Co(CO)₂(NO)* + CO*", "doubts": ["Some of these results are doubtful; see the notes after them."], "r²SCAN+rVV10": {"top_eV": -1.69, "reaction_energy_eV": -2.22}, "notes_on_the_results": {"doubts": ["Its top is a constrained structure, and no saddle.", "At 250 °C its product mostly falls back.", "Its reaction energy is that of a lower form of the product, to which no way was calculated."]}}, {"equation": "Co(CO)₃(NO) → Co(CO)₃* + NO*", "doubts": ["Some of these results are doubtful; see the notes after them."], "r²SCAN+rVV10": {"top_eV": -1.32, "reaction_energy_eV": -2.93}, "notes_on_the_results": {"doubts": ["Its saddle is very loose, or another motion's.", "Its reaction energy is that of a lower form of the product, to which no way was calculated."]}}], "notes_on_the_results": {"doubts": ["The bound molecule has a bond far longer than in the gas (Co–N, by 23%), so it's only loosely called whole.", "The program warned of the electronic state or energy of the bound molecule (density in vacuum)."]}}, "Si₃N₄": {"cell": "1.16 nm², 105 atoms before the gas, 1×1 k-points and 540 eV", "whole_molecule": {"held_by": "no bond or hydrogen bond, going by distances", "shortest_distances_Å": {"its O to the face's H": 2.46}, "bader_charge_of_the_bound_molecule_e": -0.03, "binding_energy_eV": {"r²SCAN+rVV10": -0.54, "rev-vdW-DF2": -0.42, "optB88-vdW": -0.61, "HSE06-D3(BJ)": -0.6, "ωB97M-V": -0.59, "spread": "0.19 eV (35%)"}, "vibrations": "calculated", "desorption": {"log10_prefactor_per_second_at_250_C": 16.8, "log10_rate_constant_per_second": {"r²SCAN+rVV10": [11.7, 12.7, "at once"], "rev-vdW-DF2": ["at once", "at once", "at once"], "optB88-vdW": [10.9, 12.0, 12.8], "HSE06-D3(BJ)": [11.0, 12.1, 12.9], "ωB97M-V": [11.1, 12.2, 13.0]}}}, "fastest_reaction_by_r²SCAN+rVV10_at_250_C": {"equation": "Co(CO)₃(NO) → Co(CO)₂(NO)* + CO", "sort": "loss of its CO to the gas", "lengths_at_its_top_Å": {"Co–C, parting": 2.47, "Co–N, forming": 2.23}, "barrier_eV": {"r²SCAN+rVV10": 1.11, "rev-vdW-DF2": 1.03, "optB88-vdW": 1.0, "HSE06-D3(BJ)": 0.99, "ωB97M-V": 0.95, "spread": "0.16 eV (14%)"}, "top_eV": {"r²SCAN+rVV10": 0.57, "rev-vdW-DF2": 0.62, "optB88-vdW": 0.39, "HSE06-D3(BJ)": 0.39, "ωB97M-V": 0.37, "spread": "0.25 eV (44%)"}, "reaction_energy_with_the_by_product_in_the_gas_eV": {"r²SCAN+rVV10": 0.29, "rev-vdW-DF2": 0.33, "optB88-vdW": 0.17, "HSE06-D3(BJ)": 0.03, "ωB97M-V": -0.08, "spread": "0.41 eV (141%)"}, "desorption_barrier_of_the_by_product_eV": {"r²SCAN+rVV10": 0.23, "rev-vdW-DF2": 0.19, "optB88-vdW": 0.27, "HSE06-D3(BJ)": 0.24, "ωB97M-V": 0.23, "spread": "0.08 eV (35%)"}, "vibrations": "calculated", "log10_prefactor_per_second_at_250_C": 12.8}, "log10_rate_of_the_fastest_reaction_per_site_per_second": {"r²SCAN+rVV10": [-7.5, -6.1, -5.1], "rev-vdW-DF2": [-8.1, -6.6, -5.5], "optB88-vdW": [-5.4, -4.4, -3.7], "HSE06-D3(BJ)": [-5.4, -4.4, -3.6], "ωB97M-V": [-5.1, -4.2, -3.5], "spread": [3.0, 2.4, 2.0]}}}, "co_reactant_on_the_clean_surface": {"TiN(100)": {"cell": "1.16 nm², 104 atoms before the gas, 3×3 k-points and 510 eV", "whole_molecule": {"held_by": "no bond or hydrogen bond, going by distances", "shortest_distances_Å": {"its H to the face's Ti": 2.24}, "bader_charge_of_the_bound_molecule_e": -0.02, "binding_energy_eV": {"r²SCAN+rVV10": -0.18, "rev-vdW-DF2": -0.12, "optB88-vdW": -0.13, "spread": "0.06 eV (33%)"}, "vibrations": "calculated", "desorption": {"log10_rate_constant_per_second": {"r²SCAN+rVV10": ["at once", "at once", "at once"], "rev-vdW-DF2": ["at once", "at once", "at once"], "optB88-vdW": ["at once", "at once", "at once"]}}}, "fastest_reaction_by_r²SCAN+rVV10_at_250_C": {"equation": "H₂ → H* + H*, on the face's metal atoms", "doubts": ["Some of these results are doubtful; see the notes after them."], "sort": "scission of its H–H bond on the face's metal atoms", "lengths_at_its_top_Å": {"H–H, parting": 1.4}, "bader_charge_of_the_gas's_atoms_at_its_end_e": -1.01, "barrier_eV": {"r²SCAN+rVV10": 1.18, "rev-vdW-DF2": 1.27, "optB88-vdW": 1.26, "spread": "0.09 eV (8%)"}, "top_eV": {"r²SCAN+rVV10": 1.01, "rev-vdW-DF2": 1.16, "optB88-vdW": 1.13, "spread": "0.15 eV (15%)"}, "reaction_energy_eV": {"r²SCAN+rVV10": 0.34, "rev-vdW-DF2": 0.64, "optB88-vdW": 0.52, "spread": "0.30 eV (88%)"}, "vibrations": "calculated", "log10_prefactor_per_second_at_250_C": 12.2, "notes_on_the_results": {"doubts": ["By r²SCAN+rVV10 at 250 °C its H could return within a second, so its rate holds only if that H is carried off."]}}, "log10_rate_of_the_fastest_reaction_per_site_per_second": {"r²SCAN+rVV10": [-7.3, -5.1, -3.6], "rev-vdW-DF2": [-9.1, -6.6, -4.8], "optB88-vdW": [-8.8, -6.3, -4.6], "spread": [1.8, 1.5, 1.2]}, "other_reactions": [{"equation": "H₂ → H* + H*, with one H going to the face's N", "r²SCAN+rVV10": {"top_eV": 0.68, "reaction_energy_eV": 0.59}, "notes_on_the_results": {"doubts": ["At 250 °C its product mostly falls back."]}}]}}, "comparison": {"about": "These are calculated steps on ideal slabs, and no forecast of whether or where a film grows, even where the methods agree. A rule that we built on such steps called 22 of 50 published cases of selective deposition rightly (44%), where always saying “no selectivity” gets 25. What follows comes from the same states as the rates above. The precursor's uptake is how often an empty site gains it for at least a second. Where the bound molecule stays that long, every collision is assumed to count, less any that a calculated saddle before that state turns back. Otherwise it's the collisions times the chance of its likeliest reaction that leaves its central atom there. It has a range where a product can fall back or carry that atom off, or where the whole molecule, if it ignored its neighbours, would fill most sites but leaves within a second, as the further step that uses that state up takes a second or no time. Where r²SCAN+rVV10 has a by-product leave within that second, its calculated exit is the further step, and gives no range.", "log10_of_the_precursor's_uptake_on_TiN(100)_over_that_on_Si₃N₄": {"r²SCAN+rVV10": [11.8, 10.4, 9.3], "rev-vdW-DF2": [12.4, 10.8, 9.7], "optB88-vdW": [9.7, 8.6, 7.9], "spread": [2.7, 2.2, 1.8]}, "at_250_C": "By r²SCAN+rVV10, on TiN(100) the precursor binds by 2.7 eV and stays, and is assumed to be taken up at every collision, which is an upper limit, as any barrier on its way in is left out. On TiN(100) its bound state already has a bond far longer than in the gas, and so is partly reacted. On Si₃N₄ the precursor is taken up by reacting (Co(CO)₃(NO) → Co(CO)₂(NO)* + CO), at about 10^-6 s⁻¹. Its calculated uptake is at least tenfold faster on TiN(100) by all 3 methods."}, "run_times": {"about": "Measured hours of all the calculations that this pair draws on, most of which other records share. A card is a GPU.", "programs": ["dft", "dft", "PET-MAD-S 1.6.0", "simple-dftd3 1.7"], "r²SCAN+rVV10": {"core_hours": 1376.32}, "rev-vdW-DF2": {"core_hours": 57.63}, "optB88-vdW": {"core_hours": 53.94}, "HSE06-D3(BJ)": {"core_hours": 9.58, "card_hours": 0.01}, "ωB97M-V": {"core_hours": 32.23, "card_hours": 0.01}, "searches, and other runs": {"core_hours": 142.65, "card_hours": 0.05}}}